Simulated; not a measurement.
{"formula": "Ca2MgZn4Ga3", "space_group": "P-4m2", "property": "plasma frequency and Fermi velocity", "method": {"name": "r²SCAN", "program": "The DFT code and BoltzTraP2 26.3.1", "known_error": "In our tests on 28 metals, its plasma frequencies missed the measured ones by 13% in the median and were mostly too high, most of all in the magnets Fe and FeSn, at 1.7 and 2.6 times the measured."}, "notes": ["BoltzTraP2 interpolated the bands from 1734 irreducible k-points. The sums over the Fermi surface are at 300 K, without spin–orbit coupling. The plasma frequency is Drude's, unscreened. All electrons are taken to have one mean free path λ, which isn't calculated. Correlations that make electrons heavier are left out."], "values": {"plasma_frequency_eV": 5.69, "rms_fermi_velocity_1e5_m_per_s": 7.84, "resistivity_times_mean_free_path_1e-16_ohm_m2": 12.4, "lowest_plasma_frequency_eV": 5.4, "highest_plasma_frequency_eV": 5.83, "resistivity_times_mean_free_path_along_best_axis_1e-16_ohm_m2": 11.3, "resistivity_times_mean_free_path_along_worst_axis_1e-16_ohm_m2": 15.1}, "structure": {"cell": {"a": 4.206, "c": 11.012}, "sites": [["Ca", "2g", 0, 0.5, 0.2618], ["Mg", "1a", 0, 0, 0], ["Zn", "1c", 0.5, 0.5, 0.5], ["Zn", "1d", 0, 0, 0.5], ["Zn", "2g", 0, 0.5, 0.8551], ["Ga", "1b", 0.5, 0.5, 0], ["Ga", "2g", 0, 0.5, 0.6319]], "relaxed_in": "r²SCAN", "starting_structure": "a calculated one from the Alexandria database"}, "ground_state": {"method": "r²SCAN", "program": "dft", "energy_above_hull_meV_per_atom": 44, "magnetic_order": "none"}, "notes_on_the_results": {"notes": ["The plasma frequency is 5.83 eV in the ab plane and 5.40 along c, with a root mean square of 5.69. On their own k-mesh, these sums have 0.39 states per eV and atom at the Fermi level.", "The resistivity times λ is 11.3 × 10⁻¹⁶ Ω m² in the ab plane and 15.1 along c, with a harmonic mean of 12.4."]}, "run_times": {"this_property": ["r²SCAN single point with band energies (10 atoms, 256 k-points, bands at 50 k-points): 27 s on 4 vCPUs (AMD EPYC).", "r²SCAN single point with band energies, 8 runs (10 atoms, 256 k-points): from 11 s (bands at 115 k-points) to 62 s (bands at 1,734 k-points) on 16 vCPUs (AMD EPYC), summing to 3.8 min.", "BoltzTraP2, band interpolation and Boltzmann transport, 5 runs (10 atoms, 7 bands): from 8 s (50 irreducible k-points) to 25 s (1,734 irreducible k-points) on 4 vCPUs (AMD EPYC), summing to 64 s.", "Together these used 67 vCPU-minutes."]}}